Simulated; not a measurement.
{"formula": "Tl3PaS4", "space_group": "Cmmm", "property": "refractive index and optical absorption", "method": {"name": "r²SCAN+rVV10 by independent particles, moved to HSE06's gap, without excitons, local fields, phonons or spin–orbit coupling", "program": "dft", "known_error": "In our tests on 54 crystals with direct gaps over 1.2 eV, it missed the refractive index measured below the gap by 3% on average, while Abbe numbers were about a quarter too high, and absorption near the edge was often only half the measured."}, "notes": ["If p, d or f levels of Tl and Pa form a band edge, spin–orbit coupling mixes them, which can brighten a weak or forbidden transition, though not one that parity forbids, and can shrink the spread between polarisations. r²SCAN+rVV10 misplaces the f levels of Pa, so the transitions from or to them are unreliable.", "The onsets share the error of HSE06's gap. In our three tests on gaps that end in an empty f level, HSE06 without spin–orbit coupling lay 0 to 1.1 eV above the measured optical gap.", "Coordinates of k are in the reciprocal axes of the conventional cell.", "The remaining notes are on the crystal's structure and ground state.", "Few compounds of Pa have been made, so a missing competing phase is likelier than usual.", "The ground state's two gaps alone don't show whether spin–orbit coupling has inverted the bands.", "Without spin–orbit coupling, a narrow gap in r²SCAN+rVV10 of a compound of Sb, Te, Hg or Tl can be too wide as well as too narrow.", "With spin–orbit coupling a gap in r²SCAN+rVV10 is usually too narrow, unless the bands are inverted, so it needn't be nearer the real one than the gap without."], "caution": "Some of these results are doubtful; see the notes after them.", "structure": {"cell": {"a": 8.913, "b": 12.277, "c": 4.118}, "sites": [["Tl", "2a", 0, 0, 0], ["Tl", "4f", 0.25, 0.25, 0.5], ["Pa", "2b", 0.5, 0, 0], ["S", "4h", 0.2972, 0, 0.5], ["S", "4i", 0, 0.2926, 0]], "relaxed_in": "r²SCAN+rVV10", "starting_structure": "a calculated one from the Open Quantum Materials Database"}, "values": {"refractive_index_at_long_wavelengths": 2.75, "electronic_permittivity": 7.57, "refractive_index_at_589_nm": 3.12, "refractive_index_at_589_nm_by_polarisation": {"along a": 3.03, "along b": 3.29, "along c": 3.04}, "birefringence_at_long_wavelengths": 0.147, "birefringence_at_589_nm": 0.256, "abbe_number": null, "onset_of_direct_absorption_at_1_per_μm_eV": 2.03, "onset_above_band_gap_eV": 0.95, "onset_of_direct_absorption_at_10_per_μm_eV": 2.77, "direct_absorption_at_589_nm_per_μm": 2.1, "efficiency_of_an_ideal_solar_cell_0.5_μm_thick_by_direct_absorption_percent": 11.9}, "ground_state": {"method": "r²SCAN+rVV10", "program": "dft", "energy_above_hull_meV_per_atom": 0, "magnetic_order": "none"}, "notes_on_the_results": {"notes": ["Every transition is moved up by 0.63 eV, which makes the least direct gap 1.56 eV, as in HSE06. The band gap in HSE06 is 1.08 eV, and without phonons nothing is absorbed between the two.", "The transition across r²SCAN+rVV10's least direct gap, at the zone-boundary point k = (0, 0, 0.5), is forbidden or nearly so: its Kane energy 2|p|²/m is under 0.01 eV. The first transition at that point whose mean Kane energy is 1 eV or more lies 2.01 eV higher.", "Direct absorption that is under 1 per μm, but can still matter in a thick piece, begins at the least direct gap of 1.56 eV.", "Some polarisation reaches 1 per μm at 1.82 eV, and at 2.14 eV all of them do, a spread of 0.32 eV. By axis, it is first reached at 2.14 eV along a, 2.05 eV along b and 1.82 eV along c.", "Up to 9 eV, the mean ε₂, smoothed by 0.1 eV, has a peak of 14 at 4.8 eV.", "Light of 589 nm lies above the direct gap, so the index there is the real part of a complex one, which we haven't tested and which can change fast with the wavelength. The mean index rises by 0.2067 from 656 to 486 nm, for an Abbe number of 10.3, which doesn't count, since the crystal absorbs at or near those wavelengths.", "Sunlight (AM1.5G) offers 44.6 mA/cm² above the band gap of 1.08 eV, of which a film 500 nm thick on a mirror, with no reflection at its front, absorbs 17.0 by direct transitions. With only the radiative loss of a perfect absorber with that gap, a film's efficiency would be 11.9%. With so indirect a gap a real film also absorbs with a phonon's help, as silicon does, and could be far more efficient.", "Spin–orbit coupling, which is left out, narrows the least direct gap by 0.30 eV, and may move the onsets by as much. The absorption at 589 nm could then be much stronger. A solar cell's efficiency could be far from this one."]}, "run_times": {"this_property": ["HSE06 single point with band energies (8 atoms, 105 k-points, bands at 7 k-points): 1.9 min on 16 vCPUs (Intel Xeon).", "r²SCAN+rVV10 single point with independent-particle optics (8 atoms, 144 k-points, 72-point k-mesh for the optics, 91 bands, k·p interpolation between the k-points): 35 s on 4 vCPUs (AMD EPYC).", "r²SCAN+rVV10 single point with independent-particle optics (8 atoms, 144 k-points, 1 k-point for the optics, 25 empty bands): 17 s on 4 vCPUs (AMD EPYC).", "Together these used 35 vCPU-minutes."]}}